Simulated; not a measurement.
{"formula": "FeSi", "space_group": "P2_13", "property": "the elastic constants, and the bulk, shear and Young's moduli, in HSE06", "method": {"name": "small strains in HSE06, starting from the crystal as relaxed in HSE06", "program": "dft", "run_in": "HSE06", "as_run": ["The DFT code strained the relaxed crystal in HSE06. Its stresses aren't corrected for its coarse k-mesh, since r²SCAN may not hold this insulator's state."], "in_general": "The crystal is relaxed in HSE06, with D3 dispersion if its ground state is in HSE06+D3 or has layers, chains or molecules, and strained slightly along each independent direction, in its magnetic order. Each cell's atoms are relaxed on a coarse k-mesh, and r²SCAN's change of stress on a fine one corrects for that, except in magnetic, correlated or nearly gapless insulators. The moduli are Hill's means at 0 K. The DFT code relaxes the crystal and each strained cell's atoms, and gives the stresses. Our own scripts combine them and fit the constants."}, "notes": ["The DFT code strained the relaxed crystal in HSE06. Its stresses aren't corrected for its coarse k-mesh, since r²SCAN may not hold this insulator's state."], "structure": {"cell": {"a": 4.502}, "sites": [["Fe", "4a", 0.1115, 0.1115, 0.1115], ["Si", "4a", 0.4037, 0.4037, 0.4037]], "relaxed_in": "HSE06", "starting_structure": "a calculated one from the Materials Project"}, "values": {"bulk_modulus_in_HSE06_in_GPa": 150, "shear_modulus_in_HSE06_in_GPa": 122, "Young's_modulus_in_HSE06_in_GPa": 288}, "notes_on_the_results": {"notes": ["Elastic constants in GPa (atoms relaxed under strains of about 1%, averaged over magnetic domains): C₁₁ = 295, C₁₂ = 77.4, C₄₄ = 131.", "A polycrystal, by Hill's mean: bulk modulus 150 GPa, shear modulus 122 GPa, Young's modulus 288 GPa, Poisson's ratio 0.18."]}, "run_times": {"this_calculation": ["HSE06 relaxation in a fixed cell for the elastic constants, 9 runs (16 atoms, 64 k-points, spin-polarised): from 13 min (3 steps) to 56 min (5 steps) on 16 vCPUs, summing to 4.1 h."]}}